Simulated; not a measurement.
{"formula": "Cs2NpF8", "space_group": "I4/mmm", "property": "orbital make-up of the electronic states", "method": {"name": "r²SCAN+U (U = 1 eV on Np), with Löwdin's projections of the states", "program": "dft", "known_error": "We haven't tested it with a U on an f shell, and without a U another choice of orbitals often changes a share by 10 to 60% of itself, and typically moves a centre by 0.1 eV, or by 0.3 for an early metal's d and 0.7 for a metal's p."}, "notes": ["The DFT code projects the states on free atoms' orbitals, made orthogonal by Löwdin's method, and our own script averages over energy, so counts and shares are approximate.", "A shell's centre is the mean energy of the middle 80% of its filled states, over all its element's atoms, and its marks are the means around their 10% and 90% points. Its count includes its share of the bonds, so a formally empty shell has one too.", "What a shell has below the lowest energy that is counted, as in the 2s bands of N, O and F, is left out, so its count can be short.", "Energies are from the valence-band top, and states are counted down to −12 eV, or −17 for Cs 5p. A shell may have gaps between its marks, so its centre is a mean and needn't be a level. Weight in a distant band can pull a mark far out, and the centre too.", "The U lowers the filled states of the shell that it acts on and raises the empty ones, so these figures depend on its size.", "In reality the 5f states of Np are much changed by spin–orbit coupling and by correlation, which are left out, so their figures are only a rough guide.", "The shares of the highest filled and the lowest empty state are means over any states that are degenerate with them. Those within 0.3 eV can differ, since a flatter band nearby can outweigh that state.", "The rest of the states lies in shells that aren't named, such as most elements' outer s, or in no orbital, as between the atoms. Most metals' empty p shells aren't projected on, so their neighbours' counts and shares take in part of that weight.", "The empty d shell of Cs isn't projected on, so the other atoms' shares take in part of that weight.", "The d shell of Np is wide enough to take in part of the neighbours' states, so its weight in the filled states can be too high.", "These states are calculated without spin–orbit coupling, which would split Cs 5p.", "The remaining notes are on the crystal's structure and ground state.", "The ground state's moments on neptunium are the spins alone, without the orbital moments that spin–orbit coupling brings. The real moments on neptunium, and their order, may be quite different, or they may vanish.", "With spin–orbit coupling a gap in r²SCAN+U is usually too narrow, so it needn't be nearer the real one than the gap without.", "r²SCAN+U can choose the wrong magnetic order, or give one to a crystal that really has none."], "caution": "The crystal's structure or ground state is in some doubt; see the notes after the results.", "values": {"filled_shells": {"Cs 5p": {"electrons_per_atom": 6.0, "centre_eV": -4.87, "lower_mark_eV": -5.1, "upper_mark_eV": -3.3}, "Np 6d": {"electrons_per_atom": 1.3, "centre_eV": -3.63, "lower_mark_eV": -4.3, "upper_mark_eV": -3.3}, "Np 5f": {"electrons_per_atom": 3.2, "centre_eV": -2.1, "lower_mark_eV": -3.2, "upper_mark_eV": 0.0}, "F 2p": {"electrons_per_atom": 5.4, "centre_eV": -2.23, "lower_mark_eV": -3.8, "upper_mark_eV": -1.0}}, "shares_within_0.3_eV_of_the_valence_band_top_percent": {"Np 5f": 70, "F 2p": 28, "the rest": 2}, "shares_within_0.3_eV_of_the_conduction_band_bottom_percent": {"Np 5f": 80, "F 2p": 18, "the rest": 2}, "shares_of_the_highest_filled_state_percent": {"Np 5f": 69, "F 2p": 29, "the rest": 3}, "shares_of_the_lowest_empty_state_percent": {"Np 5f": 74, "F 2p": 22, "the rest": 4}, "other_spins_edge_below_the_valence_band_top_eV": 0.87, "other_spins_edge_above_the_conduction_band_bottom_eV": 0.84, "top_and_bottom_have_opposite_spins": false}, "structure": {"cell": {"a": 7.063, "c": 11.176}, "sites": [["Cs", "4d", 0, 0.5, 0.25], ["Np", "2a", 0, 0, 0], ["F", "16m", 0.1733, 0.1733, 0.1091]], "relaxed_in": "r²SCAN+U (U = 1 eV on Np)", "starting_structure": "a guess, made by putting other elements into another crystal's structure, and relaxing or resizing it with learned potentials"}, "ground_state": {"method": "r²SCAN+U", "program": "dft", "energy_above_hull_meV_per_atom": 0, "magnetic_order": "ferromagnetic", "kind_of_order_is_decided_in_this_method": false}, "notes_on_the_results": {"notes": ["The highest energy at which Cs 5p holds most of the states is −4.74 eV, and the next band begins 0.80 eV above that.", "The remaining notes are on the crystal's structure and ground state.", "The magnetic order is undecided, since the lowest states are too close to rank with confidence. The spins lie 7.1 Å or more apart and hardly couple, so they would be paramagnetic at all but the lowest temperatures.", "The gap depends on the order: in r²SCAN+U and on the same k-points, another state, with opposed spins and no net moment, has a gap that is 0.07 eV wider.", "The electrons with a U may settle in several states, and this is the lowest that a search found in this cell."]}, "run_times": {"this_property": ["r²SCAN+U single point with density of states (11 atoms, 5×5×5 k-mesh, 10×10×10 k-mesh for the density of states, spin-polarised): 44 s on 16 vCPUs (Intel Xeon)."]}}